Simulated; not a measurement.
{"formula": "ScMnCu4Zn2", "space_group": "P4/mmm", "property": "altermagnetism and spin splitting", "method": {"name": "r²SCAN", "program": "dft", "known_error": "Its classing of a given order agreed with a second analysis for all 137 antiferromagnets in our tests, so it is as sure as the calculated order and structure."}, "notes": ["The remaining notes are on the crystal's structure and ground state.", "r²SCAN can give a metal moments that are too large, or that the real one lacks, and can choose the wrong order."], "values": {"is_altermagnet": false, "largest_spin_moment_within_a_sphere_μB": 3.83}, "structure": {"cell": {"a": 4.272, "c": 5.969}, "sites": [["Sc", "1a", 0, 0, 0], ["Mn", "1d", 0.5, 0.5, 0.5], ["Cu", "4i", 0, 0.5, 0.2665], ["Zn", "1b", 0, 0, 0.5], ["Zn", "1c", 0.5, 0.5, 0]], "relaxed_in": "r²SCAN", "starting_structure": "a calculated one from the Open Quantum Materials Database"}, "ground_state": {"method": "r²SCAN", "program": "dft", "energy_above_hull_meV_per_atom": 72, "magnetic_order": "antiferromagnetic"}, "notes_on_the_results": {"notes": ["In the calculated order, spins are parallel out to 4.27 Å, and opposed in all of the Mn–Mn pairs at 5.97 Å and in none at 6.04 Å. The real crystal's pattern can be another.", "It isn't an altermagnet, since a translation takes one spin's atoms to the other's, which makes the two spins' bands the same at every k-point. None of the orders that were searched is one."]}}